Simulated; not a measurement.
{"material": "amorphous Sb₄₀S₃₆Te₂₄", "nominal_atomic_percent": {"S": 36.0, "Sb": 40.0, "Te": 24.0}, "how_its_cells_were_made": "A learned potential (a NEP) cooled 6 melts of about 100 atoms (starting temperature 1200 K) at 0.7 to 2.1 K/ps, under 0.3 GPa, and another, PET-MAD, annealed them. VASP, in r²SCAN+rVV10 without spin, then relaxed each glass's atoms and volume at 0 K. The melts were cooled under a load, which was chosen to bring six trial glasses near their measured densities. So fast a quench leaves more disorder than a real glass has, and the composition may really crystallise or unmix.", "cell": "Number 5 of 6. One cell's values scatter about the glass's.", "atoms_in_the_cell": {"S": 36, "Sb": 40, "Te": 24}, "structure": {"method": "A learned potential's quench, last relaxed in r²SCAN+rVV10 by our DFT code.", "cubic_cell_side_angstrom": 14.505, "positions_angstrom": {"S": [[11.23, 11.46, 10.14], [10.83, 1.3, 12.34], [12.58, 3.81, 2.43], [2.35, 1.84, 11.14], [7.74, 0.15, 6.41], [6.39, 3.78, 5.15], [9.42, 4.9, 2.97], [1.03, 9.94, 10.68], [1.74, 7.69, 1.72], [2.49, 5.8, 10.43], [5.14, 2.98, 14.42], [7.35, 5.04, 8.05], [13.05, 11.74, 3.32], [13.21, 3.11, 10.18], [12.31, 4.81, 13.49], [3.82, 4.57, 2.86], [0.8, 9.02, 4.99], [12.37, 0.25, 7.94], [11.01, 8.62, 13.89], [9.56, 4.27, 10.77], [9.94, 13.82, 3.51], [8.74, 5.56, 14.07], [5.0, 8.38, 10.95], [4.2, 13.11, 10.79], [9.74, 10.14, 2.92], [1.62, 3.73, 0.0], [7.58, 11.98, 9.68], [4.13, 6.2, 6.42], [8.6, 1.13, 0.62], [6.03, 4.84, 11.44], [2.92, 0.37, 4.38], [13.27, 10.32, 7.33], [1.57, 0.77, 7.81], [5.95, 13.28, 13.97], [4.02, 6.48, 13.91], [0.06, 7.41, 13.3]], "Sb": [[5.99, 13.78, 9.14], [0.12, 10.13, 2.19], [8.67, 1.23, 4.47], [9.08, 6.98, 1.62], [10.74, 2.32, 0.18], [0.37, 1.54, 12.68], [6.77, 6.49, 6.08], [8.23, 9.85, 4.87], [11.73, 10.04, 4.46], [5.31, 14.15, 5.37], [9.5, 10.29, 12.91], [10.49, 6.47, 12.52], [11.31, 5.55, 4.43], [11.04, 9.79, 8.32], [14.41, 5.77, 1.8], [3.2, 2.47, 1.39], [2.78, 7.92, 12.16], [8.54, 13.3, 1.58], [1.72, 2.96, 9.09], [13.53, 9.2, 12.02], [14.28, 2.09, 2.55], [3.7, 4.3, 12.76], [3.93, 3.88, 5.62], [8.98, 14.17, 12.28], [13.28, 2.3, 6.86], [2.49, 7.43, 3.99], [0.59, 8.63, 7.4], [4.68, 0.35, 12.54], [1.53, 13.03, 5.08], [13.99, 5.2, 11.8], [9.68, 13.32, 9.56], [4.42, 9.92, 5.53], [5.74, 11.18, 12.65], [10.9, 2.38, 9.84], [9.57, 5.84, 8.82], [6.27, 4.3, 2.68], [14.48, 13.59, 8.56], [1.66, 11.87, 12.27], [4.78, 5.84, 9.42], [6.41, 7.08, 12.58]], "Te": [[6.2, 0.82, 2.94], [13.82, 6.08, 7.25], [4.53, 3.0, 8.49], [3.47, 10.24, 14.05], [12.86, 0.46, 0.7], [2.19, 14.37, 14.18], [8.53, 7.97, 10.57], [12.68, 6.97, 9.87], [0.73, 5.17, 4.58], [5.95, 11.72, 3.88], [13.15, 0.62, 4.63], [14.03, 11.34, 14.07], [6.3, 9.07, 7.49], [10.01, 11.66, 6.36], [7.33, 9.84, 0.15], [9.83, 7.52, 5.98], [2.43, 11.68, 2.74], [10.72, 12.39, 14.44], [6.36, 7.18, 2.58], [7.24, 1.36, 10.61], [13.8, 13.72, 11.3], [3.28, 11.83, 7.18], [10.58, 3.27, 6.92], [12.29, 7.54, 2.51]]}}, "density": {"method": "The volume that VASP's r²SCAN+rVV10 gave after the learned potential's quench.", "known_error": "It was about 4% under the measured density in 32 chalcogenide glasses and films.", "g_per_cm3": 4.94}, "thermal_conductivity": {"method": "Calculated by the harmonic theory of Allen and Feldman, in r²SCAN+rVV10 without spin, by our plane-wave PAW DFT code. That relaxed the cell's atoms again at its volume, to 0.003 eV/Å, and found its force constants by perturbation theory, at 300 eV and Γ. They were interpolated to 4×4×4 wavevectors, with the long-ranged forces of the Born charges. A mode's diffusivity sums its couplings to the others by the heat flux, and we gave that sum's delta function a Gaussian's standard deviation of 0.38 meV, which is four spacings of the lower half of the modes. The modes have Bose–Einstein statistics, and the structure is frozen at every temperature. Anharmonicity, the long free paths of sound waves, any electrons' heat and a film's interfaces are left out.", "known_error": "It usually reads low, and it failed its check on changes. For about 35 chalcogenide glasses and films at room temperature, it gave a median of about 0.75 of the measured value, and 0.6 to 1.15 for eight in ten. Most bulk selenides read about 0.7, as did Ge₂Sb₂Te₅, the best-measured film, while one laboratory's films and two Te-rich glasses mostly read high. It followed the changes among bulk Ge–Ga–Se glasses, but among like tellurides it did worse than assuming none. Other temperatures are unchecked, and many such glasses soften or crystallise below 600 K.", "at_300_k_w_per_m_k": 0.185, "along_x_y_and_z_at_300_k_w_per_m_k": [0.191, 0.177, 0.187], "by_temperature_w_per_m_k": {"100 K": 0.161, "150 K": 0.174, "200 K": 0.18, "250 K": 0.183, "300 K": 0.185, "400 K": 0.187, "500 K": 0.188, "600 K": 0.188}}, "dielectric_response": {"method": "Perturbation theory in r²SCAN+rVV10 by our DFT code, on one shifted k-point, with the ions' part from the harmonic modes at Γ. One soft mode can dominate that part in a cell.", "known_error": "These weren't checked against measurements, and defect levels in a quenched cell's gap can inflate them. In 99 chalcogenide cells the electronic constant was a median 6% above that of a method in VASP, and the static one 9%. In this cell, the program warned that the k-points may be too few for this response.", "electronic_dielectric_constant": 13.2, "static_dielectric_constant": 33.7, "mean_born_charges_e": {"S": -2.63, "Sb": 3.58, "Te": -2.02}}, "notes_on_the_results": {"remarks": ["1 of the 6 melts showed Bragg peaks at first, and ended amorphous only when cooled again, faster."]}, "run_times": ["r²SCAN+rVV10 relaxation, perturbation theory with a field and Allen–Feldman sums in our DFT code (100 atoms): 816 s on 16 vCPUs (AMD EPYC)."]}